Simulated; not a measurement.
{"material": "amorphous SiO₂/largely crystalline HfO₂ with an oxide layer of 75% P and 25% Nd", "family": "dipole layers between amorphous silica and largely crystalline hafnia", "design": {"dopant": "P", "codopant": "Nd", "share": 25}, "added_cations_1e14_per_cm2": {"Nd": 1.81, "P": 5.44}, "method": "Learned potentials made this structure. NEP89 quenched the two films, and PET-MAD relaxed them, and then, with every mass set to 25 u, melted the middle of the stack at 5000 K, held it at 3200 K for 4.5 ps, cooled it to 1400 K in 9 ps and then to 100 K, and relaxed it. r²SCAN in our DFT code at 500 eV (PAW, Γ point, dipole correction) then relaxed it for up to 12 steps, towards 0.12 eV/Å. Atoms tagged 0 stayed where the potentials put them, and those tagged 2 moved as one body. The undoped stacks' and crystalline oxides' values were calculated beforehand in our DFT code, with the same PAW files. A threshold shift is the vacuum step of a blank, which is the same stack with a layer of HfO₂, less this stack's. The learned potential is poor for open 4f shells, so it melted La in place of Nd, and only the DFT relaxation tells the two apart. There Nd is trivalent, with its 4f electrons held in the core, so their levels are left out of the gap. In trials with P alone, no chain of bonds joined the silica to the hafnia in 3 of 16 cells. The shift of such a cell is that of two separate faces with the oxide between them, and not of a bonded gate stack.", "check_against_measurements": "This method missed its check: for six elements, differences between mean shifts were 0.32 V off, where 0.25 was allowed and predicting no change gives 0.44. That supports a large change's direction, and not its size. The other quantities are unchecked. No measured shift was compared for Nd. No measured shift was compared for P.", "limits": "There is no silicon channel, gate metal or fixed charge, and the layer was put at the interface by hand. The potentials have no explicit long-range electrostatics. PET-MAD's energies favour large dipoles more than r²SCAN's do, so it probably exaggerates differences between layers. The slab's free faces can set its gap. The melt's height is fixed by an assumed volume for each oxide, which the added thickness mostly repeats.", "note": "This is one small glass. Its step scatters from glass to glass by 0.6 to 1.2 V, depending on the layer, so only the mean of many is a prediction. A state's shares are as our DFT code divides it among the atoms, and another division would give other shares.", "caution": "Some of these results are doubtful; see the notes after them.", "zero_of_the_shifts": "The blank only adds HfO₂ to HfO₂, which should shift nothing, yet its vacuum step lies 0.26 ± 0.05 V from that of the stack with no layer, for an unknown cause. So the zero of these shifts is unsure by about that much, and those from the blank were mostly more negative than the measured ones.", "threshold_shift_of_all_cells_V": {"mean": -0.706, "standard_error": 0.099, "cells": 126, "mean_from_the_stack_with_no_layer": -0.432}, "r2SCAN": {"vacuum_step_hafnia_less_silica_eV": -0.495, "slab_gap_eV": 4.026, "highest_filled_state_shares": {"Si": 0.0, "O": 0.95, "Hf": 0.05, "P": 0.0, "Nd": 0.0}, "lowest_empty_state_shares": {"Si": 0.01, "O": 0.4, "Hf": 0.59, "P": 0.0, "Nd": 0.0}, "threshold_shift_V": -1.906, "largest_force_left_eV_per_angstrom": 0.415, "dopants": {"Nd": {"effective_coordination_number": 4.73, "oxygen_bond_angstrom": 2.332, "share_of_its_oxygens_on_Si": 0.3, "share_of_its_oxygens_on_Hf": 0.4}, "P": {"effective_coordination_number": 3.92, "oxygen_bond_angstrom": 1.536, "share_of_its_oxygens_on_Si": 0.22, "share_of_its_oxygens_on_Hf": 0.57}}, "Si_O_Si_bridges": 42, "oxygens_on_one_Si": 11, "O_O_bonds": 0}, "structure_from_the_learned_potentials": {"cell_angstrom": [10.5, 10.5, 30.0], "elements": "Si O O O O O Si Si Si O O Si O O O O Si O Si O O Si Si O O O Si O O Si O O Si Si O Si O Si O O Si Si Si O O O O O Si O O O O O O O O O Si O O O Si O Si O Si O O O Si O Hf Hf Hf O O O O O O O O O O O O Hf Hf Hf O O Hf Hf Hf O Hf Hf O Hf Hf O O O O O Hf O O O Hf Hf O Hf O O O Hf O Hf O O O O O O O O Hf O O O O O O Hf Hf Hf O Hf O O O O O P O O O P P O Nd O Nd O O O P P O O O P O O O O O O", "tags": "11100010111010010101100000010100011110001100100101010010101101101001010122221122211221111112112221212121112211112111221221111222221221212221112211111111111111111111111111", "positions_angstrom": [[2.098, 9.384, 15.258], [9.023, 5.068, 9.806], [2.055, 4.275, 12.102], [1.648, 9.165, 5.55], [3.771, 7.743, 5.172], [7.476, 1.032, 5.813], [6.043, 6.965, 13.01], [8.667, 5.42, 8.226], [4.381, 8.457, 10.86], [5.25, 1.559, 15.166], [7.033, 3.646, 10.487], [5.131, 8.196, 5.959], [2.837, 2.632, 14.48], [7.151, 5.95, 8.106], [3.136, 3.356, 7.115], [3.314, 9.471, 11.584], [9.757, 3.975, 6.204], [9.832, 6.015, 13.405], [4.71, 3.02, 7.087], [4.342, 3.259, 10.961], [9.812, 2.747, 10.759], [0.182, 9.459, 6.166], [2.316, 7.725, 5.868], [6.136, 0.165, 7.835], [9.752, 8.157, 5.828], [8.655, 4.036, 7.392], [6.038, 0.501, 6.275], [2.015, 1.755, 11.182], [9.465, 2.635, 5.398], [2.711, 3.517, 10.92], [4.958, 1.707, 6.149], [1.26, 6.576, 5.449], [10.224, 6.617, 6.013], [3.789, 1.386, 14.39], [8.628, 4.067, 12.521], [5.7, 2.796, 10.137], [1.178, 9.252, 16.608], [5.891, 5.716, 7.117], [1.317, 1.88, 8.417], [0.708, 3.971, 6.921], [5.521, 0.191, 9.372], [8.612, 3.894, 10.867], [0.189, 0.71, 8.575], [9.818, 6.382, 7.585], [10.427, 1.053, 12.736], [0.458, 9.828, 7.742], [9.933, 0.17, 5.45], [4.062, 1.093, 12.748], [9.016, 1.282, 6.166], [3.502, 7.604, 9.818], [6.062, 6.858, 5.943], [0.042, 0.36, 10.141], [9.345, 1.273, 7.787], [4.539, 5.926, 8.009], [5.587, 9.238, 10.076], [2.402, 7.455, 7.478], [1.052, 9.499, 13.978], [9.585, 5.311, 5.275], [0.252, 1.513, 11.256], [2.16, 4.002, 9.453], [4.741, 8.423, 7.53], [3.964, 0.674, 9.837], [10.327, 0.071, 14.076], [5.104, 2.772, 8.631], [3.375, 0.593, 11.38], [5.697, 9.625, 5.452], [1.774, 3.389, 7.986], [5.096, 6.243, 14.034], [5.662, 4.224, 6.517], [5.118, 7.394, 11.78], [3.788, 7.325, 8.285], [6.311, 1.282, 10.295], [4.389, 4.594, 24.388], [7.889, 9.847, 24.406], [6.139, 1.93, 23.292], [7.889, 0.815, 23.014], [2.483, 7.384, 21.183], [5.866, 6.854, 16.552], [6.14, 8.552, 24.776], [4.39, 3.341, 22.804], [7.892, 8.596, 22.821], [9.395, 4.743, 20.678], [7.584, 6.969, 18.673], [6.137, 5.741, 24.821], [6.136, 0.496, 24.828], [1.255, 7.641, 18.925], [6.039, 2.418, 20.943], [5.481, 6.941, 18.507], [4.794, 9.237, 20.817], [8.074, 6.276, 16.683], [6.259, 7.499, 21.151], [4.389, 0.814, 23.006], [4.028, 6.205, 15.718], [0.606, 3.616, 20.772], [4.388, 9.848, 24.403], [0.888, 0.815, 23.007], [0.889, 4.596, 24.394], [8.005, 3.156, 20.631], [4.391, 8.594, 22.82], [7.943, 6.491, 20.595], [7.887, 4.594, 24.392], [0.984, 5.242, 18.239], [2.639, 0.498, 24.824], [5.567, 2.421, 17.662], [1.96, 1.026, 18.719], [4.62, 8.608, 19.023], [2.64, 7.184, 23.301], [9.635, 3.302, 24.767], [9.712, 2.178, 21.244], [10.239, 9.931, 19.542], [4.734, 4.135, 20.802], [0.714, 8.659, 20.579], [9.642, 8.554, 24.777], [2.555, 6.166, 19.597], [9.943, 6.81, 16.515], [3.428, 6.568, 17.724], [7.889, 6.07, 23.008], [9.638, 1.933, 23.296], [8.868, 9.755, 13.858], [9.64, 7.185, 23.302], [2.641, 5.743, 24.821], [6.43, 10.169, 20.505], [7.968, 1.87, 19.102], [9.66, 7.398, 21.165], [2.401, 4.567, 20.806], [2.64, 3.302, 24.759], [0.884, 3.342, 22.81], [9.64, 0.497, 24.828], [2.639, 1.931, 23.29], [7.888, 3.342, 22.806], [4.511, 5.982, 20.05], [9.639, 5.742, 24.822], [0.89, 6.067, 23.008], [8.009, 8.202, 15.667], [0.889, 8.593, 22.82], [6.206, 1.007, 19.062], [0.889, 9.849, 24.402], [6.14, 7.185, 23.3], [6.138, 3.3, 24.761], [1.308, 7.182, 16.898], [6.725, 4.824, 20.776], [4.221, 0.751, 19.856], [4.39, 6.067, 23.003], [2.639, 8.555, 24.774], [10.407, 0.925, 15.381], [10.431, 4.195, 17.762], [2.353, 1.979, 21.033], [2.892, 7.974, 15.392], [4.35, 4.272, 16.426], [6.448, 0.845, 15.897], [8.481, 5.399, 13.403], [4.013, 3.718, 18.934], [10.243, 0.782, 17.732], [2.464, 9.974, 20.743], [1.115, 4.086, 14.287], [6.888, 8.325, 13.394], [0.078, 3.063, 18.843], [3.174, 0.065, 15.094], [2.679, 0.839, 20.009], [5.01, 3.818, 17.721], [8.988, 4.736, 17.8], [6.13, 0.074, 17.202], [7.324, 6.052, 12.54], [7.652, 9.063, 14.511], [7.933, 5.2, 14.826], [6.571, 10.126, 14.83], [0.217, 3.538, 16.44], [2.04, 5.672, 15.576], [7.715, 1.593, 15.938], [6.1, 4.82, 18.118]]}, "structure_after_r2SCAN": {"cell_angstrom": [10.5, 10.5, 30.0], "elements": "Si O O O O O Si Si Si O O Si O O O O Si O Si O O Si Si O O O Si O O Si O O Si Si O Si O Si O O Si Si Si O O O O O Si O O O O O O O O O Si O O O Si O Si O Si O O O Si O Hf Hf Hf O O O O O O O O O O O O Hf Hf Hf O O Hf Hf Hf O Hf Hf O Hf Hf O O O O O Hf O O O Hf Hf O Hf O O O Hf O Hf O O O O O O O O Hf O O O O O O Hf Hf Hf O Hf O O O O O P O O O P P O Nd O Nd O O O P P O O O P O O O O O O", "tags": "11100010111010010101100000010100011110001100100101010010101101101001010122221122211221111112112221212121112211112111221221111222221221212221112211111111111111111111111111", "positions_angstrom": [[2.611, 9.648, 14.929], [9.042, 5.126, 9.79], [2.013, 4.469, 11.951], [1.648, 9.165, 5.55], [3.771, 7.743, 5.172], [7.476, 1.032, 5.813], [6.23, 7.264, 12.972], [8.667, 5.42, 8.226], [4.361, 8.537, 10.849], [5.547, 2.009, 14.76], [7.036, 3.704, 10.435], [5.131, 8.196, 5.959], [3.064, 3.023, 14.159], [7.151, 5.95, 8.106], [3.136, 3.356, 7.115], [3.268, 9.58, 11.495], [9.757, 3.975, 6.204], [10.1, 6.064, 13.192], [4.71, 3.02, 7.087], [4.337, 3.39, 10.904], [9.791, 2.846, 10.824], [0.182, 9.459, 6.166], [2.316, 7.725, 5.868], [6.136, 0.165, 7.835], [9.752, 8.157, 5.828], [8.655, 4.036, 7.392], [6.038, 0.501, 6.275], [2.018, 1.856, 11.152], [9.465, 2.635, 5.398], [2.712, 3.624, 10.871], [4.958, 1.707, 6.149], [1.26, 6.576, 5.449], [10.224, 6.617, 6.013], [4.019, 1.774, 14.148], [8.485, 4.366, 12.452], [5.699, 2.855, 10.134], [1.786, 9.378, 16.286], [5.891, 5.716, 7.117], [1.317, 1.88, 8.417], [0.708, 3.971, 6.921], [5.501, 0.257, 9.354], [8.59, 3.988, 10.864], [0.189, 0.71, 8.575], [9.818, 6.382, 7.585], [10.448, 1.159, 12.754], [0.458, 9.828, 7.742], [9.933, 0.17, 5.45], [4.182, 1.25, 12.548], [9.016, 1.282, 6.166], [3.536, 7.599, 9.826], [6.062, 6.858, 5.943], [0.03, 0.446, 10.157], [9.345, 1.273, 7.787], [4.539, 5.926, 8.009], [5.549, 9.305, 10.039], [2.402, 7.455, 7.478], [1.405, 9.811, 13.781], [9.585, 5.311, 5.275], [0.248, 1.61, 11.272], [2.146, 4.059, 9.402], [4.741, 8.423, 7.53], [3.93, 0.752, 9.733], [10.476, 0.047, 14.004], [5.104, 2.772, 8.631], [3.376, 0.692, 11.287], [5.697, 9.625, 5.452], [1.774, 3.389, 7.986], [5.479, 6.267, 13.94], [5.662, 4.224, 6.517], [5.148, 7.581, 11.829], [3.788, 7.325, 8.285], [6.28, 1.334, 10.303], [4.241, 5.131, 24.07], [7.741, 10.383, 24.088], [5.991, 2.466, 22.973], [7.741, 1.351, 22.696], [2.434, 7.959, 20.855], [5.934, 7.071, 16.461], [5.993, 9.089, 24.457], [4.242, 3.878, 22.485], [7.745, 9.132, 22.503], [9.248, 5.21, 20.316], [7.543, 7.277, 18.46], [5.989, 6.278, 24.503], [5.988, 1.032, 24.509], [1.068, 8.021, 18.676], [5.891, 2.856, 20.569], [5.422, 7.283, 18.407], [4.511, 9.699, 20.46], [8.078, 6.765, 16.482], [6.103, 7.957, 20.782], [4.241, 1.35, 22.688], [4.199, 6.664, 15.465], [0.466, 4.083, 20.45], [4.24, 10.385, 24.085], [0.741, 1.352, 22.689], [0.741, 5.132, 24.075], [7.844, 3.634, 20.312], [4.243, 9.13, 22.502], [7.833, 6.941, 20.4], [7.74, 5.13, 24.074], [0.933, 5.607, 17.888], [2.491, 1.035, 24.506], [5.064, 2.675, 17.428], [1.68, 1.48, 18.412], [4.616, 9.025, 18.665], [2.493, 7.72, 22.982], [9.488, 3.839, 24.448], [9.544, 2.671, 20.922], [10.011, 10.343, 19.229], [4.629, 4.546, 20.418], [0.553, 9.139, 20.261], [9.494, 9.091, 24.459], [2.428, 6.626, 19.35], [9.914, 7.359, 16.228], [3.397, 6.998, 17.48], [7.742, 6.606, 22.69], [9.49, 2.469, 22.977], [9.165, 9.514, 13.629], [9.492, 7.722, 22.983], [2.493, 6.279, 24.503], [6.172, 10.642, 20.235], [7.806, 2.306, 18.791], [9.546, 7.88, 20.88], [2.141, 5.123, 20.599], [2.492, 3.839, 24.441], [0.736, 3.878, 22.491], [9.492, 1.034, 24.51], [2.491, 2.468, 22.972], [7.74, 3.879, 22.488], [4.335, 6.421, 19.882], [9.491, 6.279, 24.503], [0.743, 6.603, 22.689], [7.877, 8.763, 15.695], [0.741, 9.129, 22.501], [6.053, 1.399, 18.732], [0.741, 10.386, 24.084], [5.992, 7.721, 22.982], [5.99, 3.837, 24.442], [1.27, 7.512, 16.678], [6.588, 5.295, 20.571], [4.002, 1.175, 19.465], [4.242, 6.604, 22.684], [2.491, 9.091, 24.455], [10.176, 0.662, 15.4], [10.385, 4.574, 17.398], [2.196, 2.484, 20.681], [3.674, 8.451, 14.694], [4.184, 4.677, 16.206], [6.755, 1.442, 15.586], [8.653, 5.735, 13.246], [3.512, 4.128, 18.668], [9.888, 1.319, 17.577], [2.25, 10.478, 20.429], [1.381, 4.557, 14.147], [6.756, 8.752, 13.473], [-0.081, 3.486, 18.512], [3.447, 0.524, 14.968], [2.473, 1.325, 19.659], [4.602, 4.11, 17.543], [8.958, 5.125, 17.382], [6.388, 0.57, 16.805], [7.673, 6.664, 12.394], [7.811, 9.444, 14.377], [8.072, 5.699, 14.651], [7.292, 10.89, 14.46], [0.24, 3.884, 16.103], [2.129, 6.322, 15.227], [7.823, 2.409, 15.875], [5.71, 4.958, 18.223]]}, "notes_on_the_results": {"known_limit": "Where our DFT code holds a lanthanide's 4f shell in the core, it uses pslibrary's PAW files with an added f projector. That projector was set by agreement with VASP, so a repeat in VASP isn't wholly independent. "}, "run_times": ["melt and quench of 2 cells with the learned potential PET-MAD, 64 runs (170 atoms): 2,519 to 5,143 s each on 4 vCPUs (AMD EPYC, Intel Xeon).", "r²SCAN relaxation in our DFT code, 127 runs (170 atoms): 147 to 1,183 s each on 16 vCPUs (AMD EPYC, Intel Xeon).", "HSE06 single point in our DFT code, 4 runs (170 atoms): 701 to 963 s each on 16 vCPUs (Intel Xeon).", "r²SCAN relaxation in our DFT code (170 atoms): 905 s on 16 vCPUs (Intel Xeon)."]}